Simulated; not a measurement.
{"formula": "Mn3Al9Si", "space_group": "P6_3/mmc", "property": "core-level shift in X-ray photoemission", "of": {"line": "Mn 2p", "reference": "ferromagnetic MnP, in space group 62"}, "method": {"name": "r²SCAN without spin–orbit coupling, with a core electron lifted to the Fermi level on one atom in a supercell of 78 atoms, and the valence electrons relaxed (ΔSCF). Our own script subtracts the reference crystal's result", "program": "VASP 6.6.1", "known_error": "Our only tests on magnets were ten lines of Fe, Co, Ni, NiO, Co₃Sn₂S₂, CuBi₂O₄ and VN (to which r²SCAN gives moments), of which divalent Cu's lay 1.5 eV below the measured one, and the others from 0.7 below to 0.4 above, while in ionic oxides without moments most lines were about 1 eV too high."}, "notes": ["A positive shift is a higher binding energy than the reference's. The initial-state part is from the level's depth in the ground state, and the screening part is positive where the hole is screened less well than in the reference. Satellites, vibrations and surfaces are left out.", "The level's depth is from the crystal's own cell, and the screening part from two runs of the supercell with the same settings, with the hole and without. There the hole's atom is a species of its own, and the others may have softer PAW files.", "The reference was calculated at its measured structure.", "The remaining notes are on the crystal's structure and ground state.", "r²SCAN can give a metal moments that are too large, or that the real one lacks, and can choose the wrong order."], "structure": {"cell": {"a": 7.47, "c": 7.677}, "sites": [["Mn", "6h", 0.1166, 0.2332, 0.25], ["Al", "6h", 0.4574, 0.9148, 0.25], ["Al", "12k", 0.2026, 0.4052, 0.562], ["Si", "2a", 0, 0, 0]], "relaxed_in": "r²SCAN", "starting_structure": "a calculated one from the Materials Project"}, "values": {"binding_energy_from_the_fermi_level_eV": 638.3, "binding_energy_shift_eV": -0.4, "initial_state_part_eV": -0.59, "screening_part_eV": 0.19, "counted_from": "the Fermi level", "reference_counted_from": "the Fermi level"}, "ground_state": {"method": "r²SCAN", "program": "our DFT code", "energy_above_hull_meV_per_atom": 0, "magnetic_order": "ferromagnetic"}, "notes_on_the_results": {"notes": ["The spins were started in the crystal's ferromagnetic order. The calculated moment on Mn, if it is real, would split the line into a multiplet. That is left out, since the level is averaged over both spins, so a spectrum's tallest peak may lie elsewhere. The hole changes its atom's valence moment from 1.9 to 1.6 μB. A real line then has satellites, and this is the energy of its best screened part.", "In the reference, the hole changes its atom's moment from 1.9 to 0.3 μB, which is part of the screening there."]}, "run_times": {"this_property": ["VASP, r²SCAN ground state with its core levels, 2 runs (spin-polarised): 4.5 min (8 atoms, 896 k-points) and 11 min (26 atoms, 7×7×7 k-mesh) on 16 vCPUs.", "VASP, r²SCAN ΔSCF core-level binding energy from a ground state and a core-hole run, 2 runs (spin-polarised): 39 min (32 atoms, 4×4×4 k-mesh) and 48 min (78 atoms, 36 k-points) on 16 vCPUs (Intel Xeon).", "Together these used 27 vCPU-hours.", "Its runs, timed or not, include those on its reference."]}}